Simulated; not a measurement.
{"formula": "B2O3", "space_group": "P3_121", "property": "Seebeck coefficient against doping and temperature", "of": {"carriers": "holes"}, "method": {"name": "Boltzmann equation at a constant relaxation time, on r²SCAN's bands with spin–orbit coupling", "program": "The DFT code and BoltzTraP2 26.3.1", "known_error": "In our only tests with gaps over 1 eV in r²SCAN, on three oxides and TiCoSb, whose gaps reach 2.2 eV, it fell short of all 14 measured coefficients, typically by a third. Our checks add no k-points between the lines that a note describes, so a value can occasionally be off by several times what they show, above all where many bands cross near an edge, as in a supercell."}, "notes": ["Each mass is that of one parabolic band with as many holes and the same conductivity or Seebeck coefficient.", "The values without an axis are for grains of all orientations side by side.", "While one sign of carrier conducts, the coefficient depends on how the relaxation time changes with energy, and not on its length. The second set of values has scattering in proportion to the density of states, which in doped crystals missed measurements by more, nearly always falling short, and sometimes had the wrong sign.", "Doping only moves the Fermi level in the static crystal's bands, which is crude at 10²¹ per cm³. Phonon drag and polarons are left out, and whether the crystal can be so doped or so heated isn't calculated.", "The remaining notes are on the crystal's structure and ground state.", "The gap in r²SCAN is typically 20 to 30% too narrow, by our tests."], "caution": "Some of these results are doubtful; see the notes after them.", "structure": {"cell": {"a": 4.346, "c": 8.398}, "sites": [["B", "6c", 0.1682, 0.3977, 0.8914], ["O", "3a", 0.8398, 0, "1/3"], ["O", "6c", 0.1431, 0.5454, 0.462]], "relaxed_in": "r²SCAN", "starting_structure": "a measured one from the Crystallography Open Database"}, "values": {"net_doping_per_cm3": [1e+18, 1e+19, 1e+20, 1e+21], "seebeck_coefficient_microvolt_per_K": {"300 K": [824, 626, 428, 233], "600 K": [903, 704, 506, 309], "900 K": [945, 747, 548, 351]}, "seebeck_coefficient_with_scattering_by_density_of_states_microvolt_per_K": {"300 K": [794, 596, 398, 206], "600 K": [895, 697, 499, 303], "900 K": [946, 748, 550, 353]}, "seebeck_coefficient_by_axis_microvolt_per_K": {"a": {"300 K": [836, 637, 439, 245], "600 K": [912, 713, 515, 318], "900 K": [946, 748, 550, 352]}, "c": {"300 K": [804, 606, 407, 209], "600 K": [880, 682, 484, 287], "900 K": [941, 743, 545, 348]}}, "conductivity_over_relaxation_time_1e18_per_ohm_m_s": {"300 K": [0.0031, 0.031, 0.31, 2.8], "600 K": [0.002, 0.02, 0.2, 1.9], "900 K": [0.0016, 0.016, 0.16, 1.6]}, "conductivity_over_relaxation_time_by_axis_1e18_per_ohm_m_s": {"a": {"300 K": [0.003, 0.03, 0.3, 2.8], "600 K": [0.0021, 0.021, 0.21, 2.1], "900 K": [0.0018, 0.018, 0.18, 1.8]}, "c": {"300 K": [0.0032, 0.032, 0.32, 2.9], "600 K": [0.0017, 0.017, 0.17, 1.6], "900 K": [0.0013, 0.013, 0.13, 1.3]}}, "fermi_level_below_the_valence_band_top_eV": {"300 K": [-0.2, -0.14, -0.08, -0.02], "600 K": [-0.45, -0.33, -0.21, -0.09], "900 K": [-0.72, -0.54, -0.36, -0.18]}, "conductivity_mass_in_electron_masses": {"300 K": [9.1, 9.1, 9.2, 10], "600 K": [14, 14, 14, 15], "900 K": [17, 17, 17, 17]}, "seebeck_mass_in_electron_masses": {"300 K": [13, 13, 13, 13], "600 K": [12, 12, 12, 12], "900 K": [11, 11, 11, 11]}, "highest_power_factor_over_relaxation_time_1e10_W_per_m_K2_s": {"300 K": 15, "600 K": 18, "900 K": 20}, "doping_at_that_power_factor_per_cm3": {"300 K": 1e+21, "600 K": 1e+21, "900 K": 1e+21}, "seebeck_coefficient_at_that_power_factor_microvolt_per_K": {"300 K": 233, "600 K": 309, "900 K": 351}, "gap_of_these_bands_eV": 7.34}, "ground_state": {"method": "r²SCAN", "program": "dft", "energy_above_hull_meV_per_atom": 0, "magnetic_order": "none"}, "notes_on_the_results": {"notes": ["The holes are so heavy that they may hop rather than move in bands, which the calculation assumes.", "The bands have a gap of 7.34 eV, against a gap of 7.35 eV without spin–orbit coupling.", "Within 0.3 eV of their top, the valence bands have maxima at a point near k = (0.01, 0.38, 0.44) (one valley), at L (one valley, 0.07 eV lower), at a point near k = (0.23, 0.23, 0) (6 valleys, with one spin, 0.08 eV lower), at K (2 valleys, 0.12 eV lower) and further off at other points. Here k is in the reciprocal axes of the conventional cell. Valleys with a barrier of under 15 meV between them count as one. Where the coupling parts the spins, a valley that is named for a point may lie beside it. Where two bands cross, the interpolation can make the crossing look like a valley.", "The sums count the calculated bands' states within 1.2 eV of the band edges, with BoltzTraP2's limit on the Fermi function's argument (fd._FD_XMAX) set to 60. For the second set, our script finds the mean squared velocity at each energy in bins of 0.005 meV, on up to eight randomly shifted k-meshes.", "BoltzTraP2 interpolated the bands from 201 k-points that symmetry leaves distinct, and misses further points near the edges by about 2 meV. The crystal's lattice planes lie up to 8.4 Å apart, so each k-point near a band edge was put on a line of 20 across the zone, at right angles to those planes. As a check, the sums were repeated with lines of half as many, and with a Fourier series that is smoother from one line to the next, each time with other random shifts. That changes the given tables of Seebeck coefficients and conductivities by 5% or less, with a coefficient's size taken as at least 86 μV/K and at most 500.", "The highest power factor is sought among the dopings of 10¹⁷ to 10²¹ per cm³ that give the coefficient the carriers' own sign, and leave the Fermi level within 0.5 eV of the gap. At 300, 600 and 900 K it is still rising at one of those limits."]}, "run_times": {"this_property": ["r²SCAN+SOC single point with band energies, 2 runs (15 atoms, 81 k-points): 13 s (bands at 44 k-points) and 13 s (bands at 53 k-points) on 16 vCPUs (AMD EPYC).", "r²SCAN+SOC single point with band energies (15 atoms, 81 k-points, bands at 150 k-points): 2.2 min on 4 vCPUs (Intel Xeon).", "BoltzTraP2, band interpolation and Boltzmann transport, 3 runs (15 atoms, 28 bands): from 84 s (106 irreducible k-points) to 1.7 min (201 irreducible k-points) on 4 vCPUs (AMD EPYC), summing to 4.5 min.", "BoltzTraP2, band interpolation and search for valleys (15 atoms, 28 bands, 57 irreducible k-points): 3 s on 4 vCPUs (Intel Xeon).", "Together these used 34 vCPU-minutes."]}}